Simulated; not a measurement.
{"formula": "YSc3Cu4", "space_group": "P4/mmm", "property": "plasma frequency and Fermi velocity", "method": {"name": "r²SCAN", "program": "Our DFT code and BoltzTraP2 26.3.1", "known_error": "In our tests on 28 metals, its plasma frequencies missed the measured ones by 13% in the median and were mostly too high, most of all in the magnets Fe and FeSn, at 1.7 and 2.6 times the measured."}, "notes": ["BoltzTraP2 interpolated the bands from 904 irreducible k-points. The sums over the Fermi surface are at 300 K, without spin–orbit coupling. The plasma frequency is Drude's, unscreened. All electrons are taken to have one mean free path λ, which isn't calculated. Correlations that make electrons heavier are left out."], "structure": {"cell": {"a": 4.659, "c": 6.597}, "sites": [["Y", "1a", 0, 0, 0], ["Sc", "1b", 0, 0, 0.5], ["Sc", "1c", 0.5, 0.5, 0], ["Sc", "1d", 0.5, 0.5, 0.5], ["Cu", "4i", 0, 0.5, 0.2701]], "relaxed_in": "r²SCAN", "starting_structure": "a calculated one from the Alexandria database"}, "values": {"plasma_frequency_eV": 4.79, "rms_fermi_velocity_1e5_m_per_s": 5.01, "resistivity_times_mean_free_path_1e-16_ohm_m2": 11.2, "lowest_plasma_frequency_eV": 4.54, "highest_plasma_frequency_eV": 4.9, "resistivity_times_mean_free_path_along_best_axis_1e-16_ohm_m2": 11.0, "resistivity_times_mean_free_path_along_worst_axis_1e-16_ohm_m2": 11.7}, "ground_state": {"method": "r²SCAN", "program": "our DFT code", "energy_above_hull_meV_per_atom": 20, "magnetic_order": "none"}, "repeats": [{"of": "a sum over the Fermi surface", "report": ["Fermi surface at 300 K, on the structure that our DFT code relaxed, by BoltzTraP2 on VASP's bands in r²SCAN without spin–orbit coupling.", "The plasma frequency is 4.90 eV in the ab plane and 4.53 along c, with a root mean square of 4.78. The root-mean-square velocity is 5.00 × 10⁵ m/s. On its own k-mesh and at 300 K, this sum has 0.63 states per eV and atom at the Fermi level.", "With one mean free path for all electrons, the resistivity times that path is 10.9 × 10⁻¹⁶ Ω m² in the ab plane and 11.7 along c, with a harmonic mean of 11.2.", "Each run chooses its own uniform k-mesh, which here has 10,976 points, so part of any difference from another run may be the mesh's."], "run_times": {"this_calculation": ["BoltzTraP2, band interpolation and Boltzmann transport, 4 runs (8 atoms, 7 bands): from 5 s (60 irreducible k-points) to 14 s (904 irreducible k-points) on 4 vCPUs (AMD EPYC), summing to 32 s."]}}], "notes_on_the_results": {"notes": ["The plasma frequency is 4.90 eV in the ab plane and 4.54 along c, with a root mean square of 4.79. On their own k-mesh, these sums have 0.62 states per eV and atom at the Fermi level.", "The resistivity times λ is 11.0 × 10⁻¹⁶ Ω m² in the ab plane and 11.7 along c, with a harmonic mean of 11.2."]}, "run_times": {"this_property": ["Our DFT code, r²SCAN single point with band energies, 2 runs (8 atoms, 294 k-points): 14 s (bands at 60 k-points) and 16 s (bands at 144 k-points) on 4 vCPUs (AMD EPYC).", "Our DFT code, r²SCAN single point with band energies, 5 runs (8 atoms, 294 k-points): from 9 s (bands at 356 k-points) to 14 s (bands at 904 k-points) on 16 vCPUs (AMD EPYC), summing to 57 s.", "BoltzTraP2, band interpolation and Boltzmann transport, 4 runs (8 atoms, 7 bands): from 4 s (60 irreducible k-points) to 10 s (904 irreducible k-points) on 4 vCPUs (AMD EPYC), summing to 27 s.", "Together these used 19 vCPU-minutes."]}}